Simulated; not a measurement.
{"material": "amorphous SiO₂/largely crystalline HfO₂ with an oxide layer of 75% Ca and 25% W", "family": "dipole layers between amorphous silica and largely crystalline hafnia", "design": {"dopant": "W", "codopant": "Ca", "share": 75}, "added_cations_1e14_per_cm2": {"Ca": 5.44, "W": 1.81}, "method": "Learned potentials made this structure. NEP89 quenched the two films, and PET-MAD relaxed them, and then, with every mass set to 25 u, melted the middle of the stack at 5000 K, held it at 3200 K for 4.5 ps, cooled it to 1400 K in 9 ps and then to 100 K, and relaxed it. r²SCAN at 500 eV (PAW, Γ point, dipole correction) then relaxed it for up to 12 steps, towards 0.12 eV/Å. Atoms tagged 0 stayed where the potentials put them, and those tagged 2 moved as one body. The undoped stacks' and crystalline oxides' values were calculated beforehand in the DFT code, with the same PAW files. A threshold shift is the vacuum step of a blank, which is the same stack with a layer of HfO₂, less this stack's.", "check_against_measurements": "This method missed its check: for six elements, differences between mean shifts were 0.32 V off, where 0.25 was allowed and predicting no change gives 0.44. That supports a large change's direction, and not its size. The other quantities are unchecked. No measured shift was compared for Ca. No measured shift was compared for W.", "limits": "There is no silicon channel, gate metal or fixed charge, and the layer was put at the interface by hand. The potentials have no explicit long-range electrostatics. PET-MAD's energies favour large dipoles more than r²SCAN's do, so it probably exaggerates differences between layers. The slab's free faces can set its gap. The melt's height is fixed by an assumed volume for each oxide, which the added thickness mostly repeats.", "note": "This is one small glass. Its step scatters from glass to glass by 0.6 to 1.2 V, depending on the layer, so only the mean of many is a prediction. A state's shares are as the DFT code divides it among the atoms, and another division would give other shares.", "zero_of_the_shifts": "The blank only adds HfO₂ to HfO₂, which should shift nothing, yet its vacuum step lies 0.26 ± 0.05 V from that of the stack with no layer, for an unknown cause. So the zero of these shifts is unsure by about that much, and those from the blank were mostly more negative than the measured ones.", "threshold_shift_of_all_cells_V": {"mean": -0.67, "standard_error": 0.084, "cells": 128, "mean_from_the_stack_with_no_layer": -0.406}, "r2SCAN": {"vacuum_step_hafnia_less_silica_eV": -0.41, "slab_gap_eV": 3.106, "highest_filled_state_shares": {"Si": 0.0, "O": 0.94, "Hf": 0.05, "Ca": 0.01, "W": 0.0}, "lowest_empty_state_shares": {"Si": 0.01, "O": 0.39, "Hf": 0.05, "Ca": 0.01, "W": 0.54}, "threshold_shift_V": -0.986, "largest_force_left_eV_per_angstrom": 0.755, "dopants": {"Ca": {"effective_coordination_number": 4.51, "oxygen_bond_angstrom": 2.343, "share_of_its_oxygens_on_Si": 0.45, "share_of_its_oxygens_on_Hf": 0.41}, "W": {"effective_coordination_number": 4.35, "oxygen_bond_angstrom": 1.817, "share_of_its_oxygens_on_Si": 0.33, "share_of_its_oxygens_on_Hf": 0.33}}, "Si_O_Si_bridges": 43, "oxygens_on_one_Si": 11, "O_O_bonds": 0}, "structure_from_the_learned_potentials": {"cell_angstrom": [10.5, 10.5, 29.0], "elements": "Si O O Si O O O O O O O O O O Si O O O O Si O Si O Si O O O Si O O Si O Si Si O O O O O Si O O Si Si Si Si Si O O O O O O Si Si O O O Si Si Si Si O O O O O O Si Si O O O O Hf O O Hf Hf O O Hf O O O O O Hf Hf O O Hf Hf O O Hf O O O O O Hf O O O Hf Hf Hf O O Hf O O O Hf O O O O O O O O Hf O Hf Hf Hf Hf O O O O O O O O Hf Hf Hf Hf O O O O Ca O O Ca Ca Ca O O O O O Ca O O O W W O Ca", "tags": "10011111001101001000000010101101100110010001010000011001001111001111100122122122222111111222112121112121222112121222112211221121211122121222111111111111111111111111", "positions_angstrom": [[5.878, 5.728, 9.748], [6.033, 1.217, 6.255], [3.886, 8.082, 8.571], [5.509, 6.797, 13.698], [2.285, 9.73, 14.101], [8.716, 9.823, 10.31], [0.647, 10.079, 11.874], [6.098, 4.285, 10.615], [4.447, 2.524, 7.982], [1.002, 2.716, 5.219], [4.225, 6.729, 14.694], [9.851, 3.906, 14.746], [8.086, 0.843, 7.941], [1.459, 7.786, 9.679], [3.244, 1.565, 8.512], [6.092, 9.52, 7.788], [1.248, 3.424, 11.029], [9.304, 9.105, 7.99], [6.905, 5.936, 5.984], [1.547, 9.244, 5.822], [5.449, 5.414, 8.234], [9.769, 4.477, 8.451], [0.288, 3.91, 7.351], [2.596, 6.413, 5.945], [1.329, 5.362, 13.709], [10.462, 9.365, 5.543], [10.392, 0.735, 9.551], [6.982, 0.121, 6.958], [6.881, 6.882, 14.592], [4.347, 5.887, 10.618], [2.14, 1.703, 5.833], [9.767, 4.538, 12.117], [8.445, 7.124, 15.01], [4.805, 9.402, 8.759], [7.857, 9.764, 5.889], [9.306, 3.363, 9.578], [5.361, 7.991, 12.621], [8.753, 5.523, 7.761], [1.642, 5.239, 5.347], [2.566, 2.543, 11.426], [5.622, 3.816, 6.083], [9.032, 7.354, 5.926], [8.516, 5.862, 6.197], [10.214, 5.01, 13.653], [4.952, 2.414, 6.431], [2.11, 10.264, 12.551], [9.152, 8.893, 6.355], [4.192, 6.049, 5.926], [2.104, 0.169, 5.281], [2.278, 7.878, 5.24], [9.487, 4.816, 5.336], [2.995, 1.84, 10.06], [3.225, 9.435, 11.748], [5.515, 5.344, 6.598], [2.284, 7.912, 8.323], [5.33, 9.462, 10.308], [2.138, 6.531, 7.5], [2.01, 1.713, 7.469], [9.133, 10.493, 8.865], [9.84, 0.316, 11.181], [10.069, 3.334, 11.049], [4.892, 4.678, 11.629], [3.814, 0.082, 8.349], [1.738, 9.137, 7.426], [0.005, 5.5, 9.484], [9.699, 1.892, 11.692], [7.035, 6.764, 9.922], [3.695, 3.616, 11.93], [4.886, 9.427, 11.895], [0.465, 4.179, 5.761], [3.65, 2.209, 5.484], [2.359, 1.418, 12.581], [7.215, 10.169, 23.715], [1.967, 3.158, 23.732], [7.186, 8.434, 19.669], [1.967, 10.163, 23.72], [4.411, 6.655, 23.781], [1.912, 8.541, 19.577], [5.84, 3.158, 22.241], [9.655, 3.162, 23.778], [7.215, 3.166, 23.708], [0.594, 10.164, 22.249], [9.656, 6.665, 23.772], [3.383, 5.593, 17.217], [8.384, 6.802, 19.461], [9.545, 2.175, 16.877], [6.364, 3.11, 20.056], [4.269, 3.539, 17.241], [7.076, 4.936, 19.56], [1.967, 6.665, 23.731], [4.411, 3.153, 23.776], [0.597, 3.164, 22.258], [2.061, 5.033, 19.677], [2.839, 3.661, 15.712], [9.98, 4.913, 21.963], [4.776, 10.254, 18.085], [2.003, 8.411, 21.769], [0.424, 8.277, 18.188], [5.92, 10.129, 20.13], [10.371, 0.591, 14.602], [7.252, 8.412, 21.764], [9.933, 6.562, 18.243], [9.978, 8.414, 21.957], [0.708, 6.656, 20.129], [2.006, 4.916, 21.776], [8.51, 8.413, 23.346], [3.259, 1.406, 23.354], [7.254, 1.215, 19.603], [5.636, 3.09, 15.947], [7.253, 4.921, 21.76], [2.471, 1.643, 19.541], [4.41, 10.156, 23.779], [8.574, 4.497, 18.309], [9.656, 10.163, 23.772], [8.506, 1.413, 23.343], [7.25, 1.414, 21.757], [0.854, 10.184, 20.126], [5.909, 6.637, 20.093], [9.979, 1.416, 21.959], [4.723, 1.406, 21.957], [3.852, 1.596, 17.862], [9.06, 1.921, 19.553], [4.729, 4.909, 21.966], [3.259, 8.405, 23.354], [5.879, 8.386, 18.073], [4.623, 6.783, 18.337], [8.507, 4.913, 23.346], [10.112, 3.138, 18.498], [5.841, 10.159, 22.246], [0.937, 3.269, 20.182], [6.4, 0.892, 17.845], [3.297, 10.208, 19.514], [2.003, 1.418, 21.769], [4.727, 8.407, 21.963], [3.251, 8.428, 17.66], [7.216, 6.664, 23.725], [1.214, 1.836, 18.086], [0.597, 6.664, 22.254], [5.846, 6.659, 22.251], [3.262, 4.906, 23.359], [2.668, 5.649, 15.27], [1.44, 10.202, 16.568], [3.232, 6.764, 19.732], [3.377, 3.56, 19.302], [5.458, 5.302, 13.004], [5.274, 1.166, 14.74], [4.266, 9.979, 15.974], [5.694, 5.02, 18.081], [9.157, 7.35, 9.689], [7.914, 3.346, 15.982], [0.916, 2.333, 15.648], [8.888, 6.682, 16.482], [9.38, 6.425, 13.882], [8.358, 9.885, 19.233], [8.718, 10.335, 12.547], [5.344, 0.131, 12.816], [10.171, 0.029, 18.19], [7.588, 1.157, 14.841], [1.791, 7.477, 15.667], [8.628, 8.786, 14.992], [2.586, 9.114, 15.892], [8.787, 10.479, 14.287], [0.728, 4.971, 18.095], [1.85, 5.881, 10.638]]}, "structure_after_r2SCAN": {"cell_angstrom": [10.5, 10.5, 29.0], "elements": "Si O O Si O O O O O O O O O O Si O O O O Si O Si O Si O O O Si O O Si O Si Si O O O O O Si O O Si Si Si Si Si O O O O O O Si Si O O O Si Si Si Si O O O O O O Si Si O O O O Hf O O Hf Hf O O Hf O O O O O Hf Hf O O Hf Hf O O Hf O O O O O Hf O O O Hf Hf Hf O O Hf O O O Hf O O O O O O O O Hf O Hf Hf Hf Hf O O O O O O O O Hf Hf Hf Hf O O O O Ca O O Ca Ca Ca O O O O O Ca O O O W W O Ca", "tags": "10011111001101001000000010101101100110010001010000011001001111001111100122122122222111111222112121112121222112121222112211221121211122121222111111111111111111111111", "positions_angstrom": [[5.782, 5.708, 9.763], [6.033, 1.217, 6.255], [3.886, 8.082, 8.571], [4.914, 6.707, 13.578], [1.794, 9.962, 14.015], [8.702, 9.705, 10.277], [0.309, 10.162, 11.897], [6.002, 4.242, 10.592], [4.447, 2.524, 7.982], [1.002, 2.716, 5.219], [3.397, 6.54, 14.136], [9.068, 4.282, 14.503], [8.086, 0.843, 7.941], [1.476, 7.818, 9.688], [3.244, 1.565, 8.512], [6.092, 9.52, 7.788], [1.093, 3.63, 11.094], [9.304, 9.105, 7.99], [6.905, 5.936, 5.984], [1.547, 9.244, 5.822], [5.449, 5.414, 8.234], [9.769, 4.477, 8.451], [0.288, 3.91, 7.351], [2.596, 6.413, 5.945], [0.506, 5.82, 13.396], [10.462, 9.365, 5.543], [10.192, 0.868, 9.595], [6.982, 0.121, 6.958], [6.052, 6.868, 14.739], [4.23, 5.82, 10.579], [2.14, 1.703, 5.833], [9.244, 4.704, 11.863], [7.61, 7.422, 14.73], [4.805, 9.402, 8.759], [7.857, 9.764, 5.889], [9.211, 3.364, 9.497], [4.937, 7.896, 12.486], [8.753, 5.523, 7.761], [1.642, 5.239, 5.347], [2.356, 2.638, 11.358], [5.622, 3.816, 6.083], [9.032, 7.354, 5.926], [8.516, 5.862, 6.197], [9.429, 5.347, 13.382], [4.952, 2.414, 6.431], [1.799, 10.39, 12.475], [9.152, 8.893, 6.355], [4.192, 6.049, 5.926], [2.104, 0.169, 5.281], [2.278, 7.878, 5.24], [9.487, 4.816, 5.336], [2.812, 1.931, 10.001], [3.049, 9.659, 11.765], [5.515, 5.344, 6.598], [2.284, 7.912, 8.323], [5.224, 9.51, 10.341], [2.138, 6.531, 7.5], [2.01, 1.713, 7.469], [9.083, 10.457, 8.88], [9.57, 0.483, 11.181], [9.893, 3.488, 10.995], [4.768, 4.605, 11.577], [3.814, 0.082, 8.349], [1.738, 9.137, 7.426], [-0.036, 5.496, 9.517], [9.7, 2.065, 11.725], [6.901, 6.774, 9.982], [3.578, 3.562, 11.915], [4.695, 9.419, 11.898], [0.465, 4.179, 5.761], [3.65, 2.209, 5.484], [2.128, 1.522, 12.507], [6.075, 10.636, 23.556], [0.827, 3.625, 23.574], [6.112, 8.904, 19.52], [0.827, 10.63, 23.562], [3.27, 7.122, 23.623], [0.806, 9.018, 19.449], [4.7, 3.625, 22.082], [8.514, 3.629, 23.62], [6.074, 3.632, 23.55], [-0.546, 10.63, 22.09], [8.516, 7.132, 23.614], [2.514, 6.056, 16.909], [7.291, 7.31, 19.215], [8.452, 2.685, 16.625], [5.281, 3.582, 19.897], [3.255, 3.948, 17.082], [6.03, 5.399, 19.4], [0.827, 7.132, 23.572], [3.271, 3.62, 23.618], [-0.544, 3.631, 22.099], [0.946, 5.472, 19.551], [1.774, 3.999, 15.588], [8.84, 5.38, 21.804], [3.736, 10.74, 18.034], [0.863, 8.878, 21.61], [-0.601, 8.743, 18.01], [4.815, 10.61, 19.969], [9.052, 0.727, 14.535], [6.111, 8.879, 21.605], [8.915, 7.009, 18.083], [8.838, 8.881, 21.798], [-0.417, 7.11, 19.968], [0.866, 5.382, 21.617], [7.369, 8.88, 23.187], [2.119, 1.872, 23.195], [6.189, 1.708, 19.456], [4.588, 3.418, 15.782], [6.113, 5.388, 21.601], [1.344, 2.113, 19.374], [3.27, 10.622, 23.62], [7.566, 5.034, 18.159], [8.516, 10.63, 23.613], [7.366, 1.88, 23.184], [6.11, 1.881, 21.598], [-0.293, 10.631, 19.962], [4.83, 7.08, 19.946], [8.839, 1.883, 21.8], [3.583, 1.873, 21.799], [2.78, 2.055, 17.781], [7.979, 2.41, 19.314], [3.588, 5.376, 21.808], [2.119, 8.872, 23.196], [4.798, 8.828, 17.948], [3.58, 7.205, 18.216], [7.366, 5.38, 23.187], [9.044, 3.609, 18.247], [4.701, 10.626, 22.088], [-0.184, 3.714, 20.001], [5.332, 1.384, 17.707], [2.165, 10.675, 19.388], [0.863, 1.885, 21.61], [3.587, 8.874, 21.805], [2.194, 8.87, 17.587], [6.076, 7.131, 23.566], [0.108, 2.234, 17.889], [-0.543, 7.131, 22.096], [4.706, 7.126, 22.093], [2.122, 5.373, 23.2], [1.762, 5.946, 15.033], [0.404, 10.62, 16.279], [2.123, 7.176, 19.544], [2.267, 4.048, 19.118], [5.307, 5.231, 12.956], [4.321, 1.467, 14.601], [3.322, 10.414, 15.971], [4.667, 5.439, 17.94], [9.0, 7.332, 9.757], [6.885, 3.803, 15.581], [-0.155, 2.547, 15.452], [8.242, 7.176, 16.174], [8.454, 6.694, 13.521], [7.269, 10.366, 19.094], [8.064, 10.916, 12.118], [5.375, -0.035, 12.919], [9.06, 0.454, 17.965], [6.576, 1.696, 14.477], [1.016, 7.842, 15.435], [7.44, 9.037, 14.418], [1.653, 9.497, 15.857], [7.524, 10.808, 13.832], [-0.284, 5.428, 17.91], [1.688, 6.025, 10.84]]}, "run_times": ["melt and quench of 2 cells with the learned potential PET-MAD, 64 runs (164 atoms): 2,000 to 4,723 s each on 4 vCPUs (AMD EPYC, Intel Xeon).", "r²SCAN relaxation, 128 runs (164 atoms): 108 to 701 s each on 16 vCPUs (AMD EPYC, Intel Xeon).", "HSE06 single point, 4 runs (164 atoms): 412 to 460 s each on 16 vCPUs (AMD EPYC)."]}